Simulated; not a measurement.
{"formula": "BaGa2Se4", "space_group": "Cccm", "property": "point defect", "of": {"defect": "interstitial H"}, "method": {"name": "HSE06 supercell at one k-point, with the atoms held where r²SCAN+rVV10 left them after a search in PBEsol, and corrected for its size", "program": "VASP 6.6.1, with our DFT code for the band gap and the permittivities, and pydefect 0.10.1 for the correction"}, "notes": ["Charges from +1 to −1 were calculated, in a supercell of 56 atoms whose images lie 12.5 Å apart. There, at one mean-value k-point, away from Γ, VASP relaxed eleven defect structures with PBEsol, and then, with r²SCAN+rVV10, the best at each charge that the defect held. A relaxation stops, often at its first step in the second functional, once it is predicted to gain under 4 meV more in the first or 8 meV in the second, and that gain is counted. One that runs out of steps may have up to 50 meV left. The size correction (after Kumagai and Oba) uses a static permittivity of 8.0 to 10.9 by axis.", "Only its likeliest places were calculated, so a lower one may have been missed. Only the nearest neighbours are listed, so longer bonds may be left out.", "The remaining notes are on the crystal's structure and ground state.", "The gap in r²SCAN+rVV10 is typically 20 to 30% too narrow, by our tests."], "caution": "Some of these results are doubtful; see the notes after them.", "values": {"host_band_gap_eV": 2.81, "stable_charges": null, "transition_levels": [{"charges": "+1/-1", "above_valence_band_eV": null, "below_conduction_band_eV": null}]}, "structure": {"cell": {"a": 6.269, "b": 11.285, "c": 11.334}, "sites": [["Ba", "4a", 0, 0, 0.25], ["Ga", "8l", 0.0007, 0.2573, 0], ["Se", "8k", 0.25, 0.25, 0.163], ["Se", "8l", 0.2405, 0.9131, 0]], "relaxed_in": "r²SCAN+rVV10", "starting_structure": "a calculated one from the Materials Project"}, "ground_state": {"method": "r²SCAN+rVV10", "program": "our DFT code", "energy_above_hull_meV_per_atom": 0, "magnetic_order": "none"}, "notes_on_the_results": {"notes": ["VASP then ran HSE06 on four of the defect's structures and on the perfect cell, with the atoms held. Those are the states that were stable in r²SCAN or might become so, and the hybrid hasn't tested any other charge. The valence-band top is the perfect cell's highest level, moved by r²SCAN's step from its k-point to the true top, and the gap of 2.8 eV is HSE06's by our DFT code.", "As the Fermi level rises through the gap, the defect's charge seems to go from +1 to −1. (+1/−1) isn't settled: at a charge of 0, the study in r²SCAN, with self-interaction taken out, traps its electron, and the hybrid binds it less than that study does, and by under 0.6 eV if at all, on a structure from that study. Whatever that state's energy, the charges +1 and −1 cross 2.05 eV above the valence-band top and 0.76 eV below the conduction-band bottom, so the donor level is at least that deep. The charge of −1 may not be stable at all, since the state at a charge of 0 may lie lower.", "Counting from the valence-band top, the study from r²SCAN+rVV10's energies, in the same gap, has (+1/0) at 1.91 eV; (0/−1) at 1.92 eV. That study's energy at a charge of 0 isn't plain r²SCAN's, whose self-interaction tends to spread a carrier. The trapped electron's energy is taken from its orbital, as calculated in the same structure without that carrier. Not all of that study's levels are settled.", "At a charge of +1, it has 1 Se at 1.49 Å. At a charge of −1, it has 2 Ba at 2.57 Å.", "With self-interaction taken out, the study in r²SCAN traps an electron 0.90 eV from the conduction-band bottom, at a charge of 0. Methods can differ by half an eV or more on such a carrier, even on one structure.", "These further numbers aren't settled. A state at a charge of 0 isn't counted, since a carrier is bound less than in r²SCAN with its self-interaction taken out. If it is counted, then by HSE06's own states, at +1, 0 and −1, the metastable (+1/0) lies 0.59 eV below the conduction-band bottom.", "HSE06 often makes so wide a gap too narrow, by a few tenths of an eV or, in the widest, by over 2 eV, so levels may lie further from one edge or both than is given, and one just inside the true gap may be missed."], "on_the_method": {"known_error": "This sort of defect wasn't checked systematically, but donors' levels deeper than 0.1 eV were 0.3 eV from measured ones on average, and anion vacancies' 0.5 eV."}}, "run_times": {"this_property": ["Our DFT code, r²SCAN single point, 2 runs (14 atoms): 8 s (24 k-points) and 24 s (108 k-points) on 4 vCPUs.", "Our DFT code, r²SCAN single point with band energies, 3 runs (14 atoms, 24 k-points): from 9 s (bands at 6 k-points) to 20 s (bands at 50 k-points) on 4 vCPUs, summing to 45 s.", "Our DFT code, HSE06 single point with band energies (14 atoms, 24 k-points, bands at 2 k-points): 2.6 min on 16 vCPUs (Intel Xeon).", "Our DFT code, r²SCAN single point with band energies (14 atoms, 75 k-points, bands at 4 k-points): 24 s on 4 vCPUs (Intel Xeon).", "Our DFT code, r²SCAN DFPT Γ-point phonons, permittivity and Born charges with their ground state (14 atoms, 48 k-points, further k-points of its own for the field's response): 2.1 min on 16 vCPUs (Intel Xeon).", "pydefect, finite-size charge corrections, 20 runs: 2 to 3 s each on 4 vCPUs, summing to 46 s.", "Its runs, timed or not, include those on the perfect crystal, and the semilocal search for the defect's structures."]}}